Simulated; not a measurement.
{"formula": "La0.5Y0.5VO3", "space_group": "P2_1/c", "property": "random alloy", "of": {"alloy": "La1-xYxVO3", "x": 0.5}, "method": {"name": "r²SCAN+U (U = 1 eV on V) on a special quasirandom cell of 80 atoms, at 0 K and without the entropy of mixing; the gap is HSE06's without spin–orbit coupling, from that cell's highest filled level to its lowest empty one", "program": "The DFT code, and icet 4.0 for the arrangement", "known_error": "In our tests on seven magnetic oxides of Ti or V, HSE06's gap was 0.9 to 2.2 eV wider than the measured one."}, "notes": ["The gap is that of one small arrangement, whose outermost levels may lie on a few atoms, so it can differ in a larger cell.", "r²SCAN+U can choose the wrong magnetic order for an end member, or give one to a crystal that really has none.", "The formation energy is relative to double hcp La, hcp Y (ferromagnetic in r²SCAN, unlike the real metal; the moments lower that metal by about 40 meV per Y atom), V's fitted energy and O₂'s fitted energy."], "structure": {"cell": {"a": 5.411, "b": 5.583, "c": 9.461, "beta": 124.6}, "sites": [[{"La": 0.5, "Y": 0.5}, "4e", 0.2368, 0.0533, 0.7497], ["V", "2a", 0, 0, 0], ["V", "2d", 0.5, 0, 0.5], ["O", "4e", 0.1529, 0.2058, 0.4509], ["O", "4e", 0.2436, 0.702, 0.4497], ["O", "4e", 0.3478, 0.029, 0.2542]], "relaxed_in": "r²SCAN+U", "starting_structure": "one between the relaxed LaVO3 and YVO3, both begun in the structure of LaVO3, which is a measured one from the Crystallography Open Database"}, "values": {"band_gap_eV": 2.59, "mixing_energy_meV_per_atom": 18.4, "interaction_parameter_eV_per_shared_site": 0.368, "formation_energy_eV_per_atom": -3.258, "net_spin_moment_μB_per_atom": 0.0, "mean_sizes_of_spin_moments_in_atomic_spheres_μB": {"V": 1.49}, "density_g_per_cm3": 6.01, "volume_Å3_per_atom": 11.76, "volume_above_vegards_law_percent": 0.4}, "ground_state": {"method": "r²SCAN+U", "program": "dft", "energy_above_hull_meV_per_atom": 18}, "notes_on_the_results": {"notes": ["The cell's spins were started in the antiferromagnetic order that was found for LaVO3, with its ions' orbitals filled as in the end members. Another cell, which was started in YVO3's order, gave a mixing energy of 19.0 meV per atom, at x = 0.5. No other start was tried, so a lower state may exist, and a real alloy's spins may be disordered. The mixing energy is taken from each end member's own lowest state, which for YVO3 is ferromagnetic.", "The structure is the supercell's average, in LaVO3's symmetry, and the atoms lie up to 0.17 Å from its sites. A learned potential took the relaxation's first steps, and DFT finished it."]}, "run_times": {"this_property": ["r²SCAN+U single point, 22 runs (20 atoms): from 9 s (36 k-points, light settings) to 75 s (36 k-points, spin-polarised) on 4 vCPUs, summing to 13 min.", "r²SCAN+U single point, 42 runs (spin-polarised): from 11 s (20 atoms, 36 k-points, light settings) to 16 min (80 atoms, 48 k-points) on 16 vCPUs, summing to 55 min.", "r²SCAN+U search for the lowest filling of the orbitals, 6 runs (20 atoms, spin-polarised, light settings): from 95 s (12 k-points) to 5.2 min (18 k-points) on 4 vCPUs, summing to 17 min.", "r²SCAN+U relaxation, 4 runs (20 atoms, 36 k-points, spin-polarised): from 51 s (5 steps) to 4.1 min (14 steps) on 4 vCPUs (Intel Xeon), summing to 7.8 min.", "r²SCAN+U relaxation, 2 runs (20 atoms, 150 k-points, spin-polarised, 2 steps): 4 to 8 s each on one H100 GPU.", "r²SCAN+U relaxation, 9 runs (spin-polarised): from 18 s (20 atoms, 48 k-points, 2 steps) to 11 min (80 atoms, 3×3×3 k-mesh, 6 steps) on 16 vCPUs (AMD EPYC), summing to 26 min.", "r²SCAN+U single point with band energies, 5 runs (spin-polarised): from 21 s (20 atoms, 200 k-points, bands at 24 k-points) to 14 min (80 atoms, 48 k-points, bands at 28 k-points) on 16 vCPUs, summing to 28 min.", "r²SCAN+U single point with band energies, 2 runs (20 atoms, 150 k-points, spin-polarised): 47 s (bands at 30 k-points) and 94 s (bands at 52 k-points) on 4 vCPUs.", "The learned potential PET-OMat, first guess at the structure, which DFT may not use (20 atoms): 10 s on 4 vCPUs (AMD EPYC).", "The learned potential PET-OMat, relaxations of the shaken end members, with the choice of their supercell (80 atoms): 37 s on 4 vCPUs (AMD EPYC).", "icet and the learned potential PET-OMat, search for a special quasirandom structure, and its relaxation to start DFT from (80 atoms): 48 s on 4 vCPUs (AMD EPYC).", "r²SCAN+U relaxation, with its SCF unconverged (80 atoms, 3×3×3 k-mesh, spin-polarised): 28 min on 16 vCPUs (AMD EPYC).", "r²SCAN+U relaxation, unconverged (80 atoms, 3×3×3 k-mesh, spin-polarised, 6 steps): 4.1 h on 32 vCPUs (AMD EPYC).", "r²SCAN+U relaxation, unconverged, 3 runs (80 atoms, 3×3×3 k-mesh, spin-polarised, 6 steps): 16 to 35 min each on 16 vCPUs (AMD EPYC), summing to 73 min.", "HSE06 single point with band energies (80 atoms, 8 k-points, bands at 2 k-points, spin-polarised): 12 min on 32 vCPUs (AMD EPYC).", "Together these used 199 vCPU-hours and 13 s of an H100.", "Its runs, timed or not, include those on its pure end members."]}}